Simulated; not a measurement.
{"formula": "K2VF5·H2O", "space_group": "C2/c", "property": "magnetocrystalline anisotropy and orbital moments", "method": {"name": "r²SCAN with spin–orbit coupling, in the projected form, by second variation", "program": "dft", "known_error": "Our tests hardly cover such a crystal, and so don't give its error. r²SCAN has no unique form for spins that can tilt. On 60 random magnets with small cells, in the DFT code but with older PAW data and coarser k-meshes, the spin–orbit part in its multicollinear form, which we trust less, differed from the projected form's by a median of 21%, and had the other sign for 6. In the projected form, second variation came within 10% of self-consistent runs for 56 of the 58 of those that had both."}, "notes": ["These values belong to the calculated collinear order, which may well not be the real one, and another order would have others.", "The anisotropy is for 0 K, and includes the dipolar energy. We haven't tested the orbital moments against measurements.", "The remaining notes are on the crystal's structure and ground state.", "In our tests on five chlorides and bromides, the gap in r²SCAN with a U was up to 1.5 eV too narrow. We have tested no fluoride, whose gap may be several eV too narrow.", "r²SCAN+U can choose the wrong magnetic order, or give one to a crystal that really has none."], "caution": "Some of these results are doubtful; see the notes after them.", "values": {"anisotropy_constant_MJ_per_m3": 0.019, "anisotropy_energy_meV_per_magnetic_atom": 0.018, "easy_axis": "[1 0 −0.78]", "hard_axis": "b", "direction_is_clear_of_the_known_error": false, "spin_magnetisation_T": 0.16, "orbital_moments_μB": {"spins along [1 0 −0.78]": {"V": -0.041}, "spins along [0.58 0 1]": {"V": -0.038}}}, "structure": {"cell": {"a": 9.617, "b": 7.991, "c": 7.845, "beta": 98.14}, "sites": [["K", "8f", 0.1994, 0.0047, 0.0367], ["V", "4e", 0, 0.2977, 0.25], ["O", "4e", 0, 0.5587, 0.25], ["H", "8f", 0.0297, 0.3729, 0.6574], ["F", "4e", 0, 0.0501, 0.25], ["F", "8f", 0.0807, 0.2958, 0.4893], ["F", "8f", 0.1846, 0.3036, 0.1865]], "relaxed_in": "r²SCAN+U (U = 1 eV on V)", "starting_structure": "a measured one from the Crystallography Open Database"}, "ground_state": {"method": "r²SCAN+U", "program": "dft", "energy_above_hull_meV_per_atom": 0, "magnetic_order": "ferromagnetic", "kind_of_order_is_decided_in_this_method": false}, "notes_on_the_results": {"notes": ["These values may be far off, even in sign, since it is an insulator whose V has 2 of one spin's d orbitals, and none of the other's, over 80% full.", "Spin–orbit coupling is added to the collinear state by second variation. In r²SCAN the spin moments within atomic spheres are V 1.51 μB. This calculation leaves out the U, so its moments and gap differ from the ground state's. Without spin–orbit coupling, and on a rough k-mesh, the gap is about 1.2 eV.", "The easiest direction comes out as [1 0 −0.78]. Spins along [0.58 0 1] cost 0.0177 meV per magnetic atom more, and along b, the hardest, 0.2110. The barrier between the first two is K = 0.0191 MJ/m³. K is less than semilocal functionals usually miss by in an insulator, so which direction is easier isn't settled.", "In meV per magnetic atom, the energy along [0.58 0 1] less that along [1 0 −0.78] is made of +0.0183 from spin–orbit coupling in second variation and −0.0005 from the dipolar fields between the atoms (without a sample's shape). Half the change in each element's spin–orbit energy is K −0.0001, V +0.0149, O +0.0000, H +0.0000, F +0.0033. That splits what two elements cause together equally between them, and would add up to the first part if second order were exact.", "Orbital moments are means over a site's atoms, projected on orthogonalised (Löwdin) atomic orbitals, in second variation, and positive where parallel to the atom's spin.", "The anisotropy field 2|K|/M would be 0.307 T and the hardness 0.99, but no field, magnetic hardness or energy product is given as a value, since K's sign isn't settled.", "The dipolar part is summed over the spin density of the run without spin–orbit coupling. It leaves out each atom's field on itself, taking an atom to be all the points that lie nearest to it. With touching spheres as the atoms, it would be −0.0008 meV per magnetic atom, in place of −0.0005.", "In its projected form, r²SCAN sees the spin density only along the direction that is being tested, so a tilt of the spins away from that direction has no exchange field.", "The finest k-mesh has 256 points, with a smearing of 0.05 eV. The directions are compared by their free energies at that smearing. The PAW data and the cutoff, of 627 eV, are the defaults of the DFT code.", "The remaining notes are on the crystal's structure and ground state.", "The magnetic order is undecided, since the lowest states are too close to rank with confidence."]}, "run_times": {"this_property": ["r²SCAN single point (22 atoms, 32 k-points, spin-polarised): 16 s on 4 vCPUs (AMD EPYC).", "NumPy and SciPy, dipolar sum over the spin density: 14 s on 4 vCPUs (AMD EPYC).", "r²SCAN single point with force-theorem magnetic anisotropy, continued from the converged state, 2 runs (22 atoms, 32 k-points, spin-polarised): 46 s and 2.0 min (256-point k-mesh for the non-self-consistent bands) on 4 vCPUs (AMD EPYC).", "Together these used 13 vCPU-minutes."]}}